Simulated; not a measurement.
{"material": "Pm-3m YbHg(111) on Fddd TiGe₂(010)", "family": "joints between two conductors", "design": {"substrate": "TiGe2", "film": "YbHg", "fit": 1}, "method": "One abrupt interface between two stoichiometric slabs in vacuum, at 0 K, with the film strained to the substrate. Indices are on the axes of each space group's standard setting. Each crystal was relaxed beforehand in r²SCAN+rVV10 in VASP. The learned potential PET-MAD ranked its faces and endings, and with D3 chose the arrangement, and but for magnetic metals and some other magnets set the film's thinning and inner displacements and each slab's far face, which DFT holds as they are. r²SCAN+rVV10 in our DFT code (PAW, 480 eV, dipole correction) relaxed up to 6 Å on each side of the interface, and the same atoms of each slab alone, for up to three pairs of endings. The values are those of the pair with the highest work of separation less the cost of its two cuts, which is the potential's less what the bare slabs gain in DFT.", "check_against_measurements": {"summary": "The works were compared with published values for 30 pairs. The 6 pairs of solid elements, whose values rest on estimated surface energies, were 0.27 J/m² off (root mean square), but the 24 of a metal on a carbide, nitride or boride, mostly measured as liquid drops and then raised by 28% (the median by which the solid metals' calculated surface energies exceed their liquids' measured surface tensions), were 1.3 J/m² too high on average, and their differences hardly beat predicting none (1.15 against 1.26 J/m²). The work functions of 41 faces, nearly all of elements, were 0.31 eV off, and 0.11 eV too low on average. Works between other compounds, and the distance, are unchecked. About a fifth of the library was added after this comparison: most of its magnets, ordered alloys and semimetals, every crystal of over 24 atoms, and those with Pr, Nd or a noble gas.", "properties": {"work of separation": {"bar": "missed, with an error in a change of 1.18 J/m², against a bar of 0.45 and 1.44 for predicting no change", "least_change_taken_as_resolved": "1.45 J/m²"}, "contact potential": {"bar": "missed, with an error in a change of 0.41 eV, against a bar of 0.30 and 0.82 for predicting no change", "least_change_taken_as_resolved": "0.45 eV"}}}, "warnings": ["Nothing tests how far the two crystals would react in time, or whether this interface could be grown. Other faces, endings or oxygen contents can give very different values."], "substrate": {"formula": "TiGe2", "space_group": "Fddd", "lattice_lengths_A": [5.016, 8.589, 8.74], "face": "(010)", "cells_in_the_ending": 1, "outer_planes_before_relaxing": "Ge, Ti at 0.7 Å, Ge at 1.4 Å, Ge at 2.1 Å", "on_the_relaxed_bare_face": "each element's outermost atom lies at a depth of 0.0 Å for Ge and 0.7 Å for Ti", "bare_work_function_eV": 4.66}, "film": {"formula": "YbHg", "space_group": "Pm-3m", "lattice_lengths_A": [3.637, 3.637, 3.637], "face": "(111)", "cells_in_the_ending": 1, "outer_planes_before_relaxing": "Yb, Hg at 1.0 Å, Yb at 2.1 Å", "on_the_relaxed_bare_face": "each element's outermost atom lies at a depth of 0.0 Å for Yb and 1.1 Å for Hg", "note": "The lattice lengths are the unstrained crystal's, and the bare levels the strained film's.", "bare_work_function_eV": 2.65}, "fit": "1 cell of YbHg(111) on 1 of TiGe₂(010), with [1-10] along [100], in 21.9 Å² and 30 atoms; the film is strained by −1.9% and −2.5% in the plane and +1.7% along its normal", "values": {"work_of_separation_J_per_m2": 2.21, "shortest_distance_across_A": 2.84, "contact_potential_eV": -2.02}, "standard_errors": {}, "definitions": {"work_of_separation_J_per_m2": "The energy to part the interface into two relaxed slabs, with the film still strained.", "shortest_distance_across_A": "The shortest distance between an atom of the substrate and one of the film.", "contact_potential_eV": "The film's work function less the substrate's, on the bare faces that join."}, "search": ["the learned potential PET-MAD, with D3's dispersion, relaxed 32 placings of 2 pairs of endings, and has a work of separation of 2.05 J/m² for this one", "TiGe₂ ends, before relaxing and in one cell of its face, in Ge, Ti at 0.7 Å, Ge at 1.4 Å, Ge at 2.1 Å", "YbHg ends, before relaxing and in one cell of its face, in Yb, Hg at 1.0 Å, Yb at 2.1 Å", "the potential has no spin, and was given Ca in place of Yb"], "other_endings": ["in the same DFT with YbHg ending in Hg, Yb at 1.0 Å, Hg at 2.1 Å, which ranks 0.34 J/m² behind: contact potential −0.88 eV and work of separation 1.87 J/m², with a bare work function of 3.78 eV for YbHg and Hg–Ti nearest across (its joined cell's furthest atom, of Yb, moved 0.22 Å)"], "bonding": "shortest distance across 2.84 Å (Yb–Ge, the film's atom first); contacts within 1.17 times their covalent radii and 0.7 Å of both atoms' shortest: Yb–Ge 27.4 per nm² at 2.84–3.26 Å, Hg–Ti 4.6 per nm² at 3.02 Å, Yb–Ti 9.1 per nm² at 3.14–3.52 Å", "structure": {"cell_A": [[5.016, 0.0, 0.0], [2.508, 4.37, 0.0], [0.0, 0.0, 38.4]], "symbols": "Ge Ti Ge Ge Ti Ge Ge Ti Ge Ge Ti Ge Ge Ti Ge Ge Ti Ge Hg Yb Hg Yb Hg Yb Hg Yb Hg Yb Hg Yb", "substrate_atoms": 18, "positions_from_the_learned_potential_A": [[3.77, 2.19, 6.59], [0.01, 0.0, 7.31], [1.26, 2.18, 7.8], [5.02, 4.36, 8.41], [3.76, 2.18, 9.36], [2.51, 4.37, 10.03], [6.27, 2.19, 10.67], [2.51, 0.0, 11.4], [3.76, 2.18, 12.13], [0.0, 0.0, 12.86], [1.26, 2.18, 13.59], [5.01, 4.36, 14.22], [3.75, 2.18, 14.96], [7.51, 4.36, 15.78], [6.24, 2.19, 16.56], [2.48, 0.03, 16.9], [3.81, 2.19, 17.75], [6.72, 3.81, 18.68], [6.59, 3.85, 31.81], [4.09, 2.38, 30.8], [1.58, 0.92, 29.62], [6.59, 3.83, 28.5], [4.09, 2.37, 27.48], [1.58, 0.91, 26.27], [6.6, 3.83, 25.2], [4.08, 2.36, 24.09], [1.57, 0.9, 22.95], [6.59, 3.8, 21.87], [4.09, 2.34, 20.83], [1.56, 0.88, 19.61]], "relaxed_positions_A": [[3.77, 2.19, 6.59], [0.01, 0.0, 7.31], [1.26, 2.18, 7.8], [5.02, 4.36, 8.41], [3.76, 2.18, 9.36], [2.51, 4.37, 10.03], [6.27, 2.19, 10.67], [2.51, 0.0, 11.4], [3.76, 2.18, 12.13], [0.0, 0.0, 12.86], [1.26, 2.18, 13.63], [5.01, 4.36, 14.26], [3.75, 2.18, 14.99], [7.5, 4.36, 15.83], [6.25, 2.18, 16.58], [2.47, 0.01, 16.98], [3.81, 2.19, 17.79], [6.79, 3.85, 18.71], [6.62, 3.86, 31.63], [4.11, 2.39, 30.63], [1.6, 0.93, 29.44], [6.62, 3.84, 28.32], [4.11, 2.38, 27.3], [1.61, 0.92, 26.09], [6.62, 3.83, 25.02], [4.11, 2.37, 24.0], [1.6, 0.92, 22.84], [6.61, 3.82, 21.8], [4.1, 2.36, 20.79], [1.56, 0.92, 19.57]], "largest_force_eV_per_A": 0.02}, "run_times": ["structure search with the learned potential PET-MAD and D3 (30 atoms): 92 s on 16 vCPUs (AMD EPYC).", "r²SCAN+rVV10 relaxation of a slab in our DFT code, 4 runs (12 to 30 atoms): 134 to 618 s each on 16 vCPUs (Intel Xeon).", "r²SCAN+rVV10 single point of a slab in our DFT code, 4 runs (12 to 30 atoms): 87 to 687 s each on 16 vCPUs (Intel Xeon).", "r²SCAN+rVV10 relaxation of a slab in our DFT code (18 atoms): 26 s on 16 vCPUs (AMD EPYC).", "r²SCAN+rVV10 single point of a slab in our DFT code (18 atoms): 19 s on 16 vCPUs (AMD EPYC)."]}